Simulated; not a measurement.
{"film": "amorphous InGaZnO₄ of low density (5.24 g/cm³)", "defect": "one added H", "method": "Plane-wave PAW DFT in VASP 6.6.1, with the potentials In_d, Ga_d_GW, Zn, O and H, at 450 eV, in a periodic amorphous cell of about 72 metal atoms, made self-consistent at the one k-point (¼, ¼, ¼). Each run begins with a rough one in PBEsol, which in a charged cell gives a BRMIX warning, as it starts from neutral atoms. Every run is a single point at a structure that r²SCAN relaxed in our DFT code, in a cell that a learned potential had quenched. A defect's structure is a minimum from a search about one site. It needn't be the lowest there, nor its charge the stable one. The cell has one defect for about 100 O, and a uniform background cancels any charge. Its O are matched to the perfect film's by the least movement, which also names any vacant site, and a distance from the defect is from the nearest of that site and its H. r²SCAN and LAK are meta-GGAs, and HSE06 is a screened hybrid. A quadrupole coupling, as NMR sees it, is C_Q = eQV_zz/h, where V_zz is the largest principal value in size of the electric field gradient at the nucleus, with the atoms at rest and no spin. η is that tensor's asymmetry, from 0 to 1, and near 1 the sign of C_Q means little. Q is 2.85783 for ²H, −25.58 for ¹⁷O, 772 for ¹¹⁵In, 107 for ⁷¹Ga and 122 for ⁶⁷Zn, in mb (Pyykkö, Mol. Phys. 116, 1328, 2018), the last good to 8%. The cores are frozen, so their polarisation is left out. The atoms described are any H, any hydroxyl's O, the nearest metal to any H on metal and, where electrons are trapped, the nearby metal or pair of metals whose spheres gain most s electrons in r²SCAN. Beside an H, those must also match the metals that hold the electrons in our DFT code. If that leaves no O or no metal, the most changed one is added, which is that within 4 Å whose 1s level the defect moves most, up or down. In, Ga and Zn count as bonded to O within 2.65, 2.35 and 2.5 Å, and to H within 2.45, 2.2 and 2.25, and H to O within 1.3.", "film's_making": "The film is modelled by 8 cubic, periodic and stoichiometric cells of 168 atoms, with no surface and no hydrogen of their own. A learned potential cooled each from a melt, at 10 K/ps from 1,900 to 700 K, in a swollen box that it then released, which left it less dense, with wider voids. r²SCAN relaxed the cells to zero pressure, though a cube keeps a shear stress of about 1 GPa, and aged them: it put a vacancy (neutral, and +2) or a proton at each O, or a hydride beside each metal atom, relaxed, undid that and relaxed again, and kept any form that was over 0.04 eV lower with no O–O or metal–metal bond. A wider search can still find lower ones. A sputtered or ALD film isn't made so, and its structure may differ.", "known_errors": "Against PySCF's r²SCAN with all electrons in 11 small molecules, the gradients at In, Ga and Zn were on average 10 to 12% too small with the usual potentials, and 2 to 4% with semicore ones, which free the next s and p shells. With either they were about 4% too small at O, and 3% too large at H. In four cells of amorphous InGaZnO₄, semicore potentials raised In's by 10%, Ga's by 9% and Zn's by 4%. No value here is corrected for that. In five defects' cells with the usual potentials, a cutoff of 600 eV or four k-points moved an element's in r²SCAN by under 1% on average. No larger cell was tried, and no second code has repeated a film.", "lab_check": "Against seven measured couplings of Zn, Ga and O in crystalline oxides and hydroxides, r²SCAN's median miss was 20%, which misses our bar of 15%, LAK's 20% and HSE06's 18%. r²SCAN's were 20 to 26% too small at three Ga, 43% at the one Zn, and up to 17% too large at three O. With semicore potentials, which we tried afterwards, its median miss was 18%. We found none at In or H, or in a film.", "series": "Quadrupole couplings: added H atoms in amorphous InGaZnO₄ of low density (5.24 g/cm³)", "cell": {"name": "cell 3, site 79", "atoms_with_no_defect": "In24 Ga24 Zn24 O96", "side_Å": 13.47, "film's_density_g/cm³": 5.24}, "charge": "+1", "hydrogen_is": "a hydroxyl", "atoms_within_4_Å_of_the_defect_or_described_below,_by_their_numbers_in_this_cell,_xyz_in_Å": "H 168: 0.00 0.00 0.00; O 97: 0.62 0.73 -0.17; O 137: -1.36 -1.18 1.15; In 12: 2.41 0.64 1.18; O 132: 1.74 -1.11 1.97; Zn 56: 0.50 2.85 -0.06; In 5: -2.77 0.40 0.98; Zn 53: 0.07 -1.75 2.46; In 11: 1.98 1.31 -2.06; Ga 43: -1.57 -2.93 0.62; O 91: 2.50 2.29 -0.23; O 122: -2.44 1.55 -2.04; O 127: -1.93 1.39 2.65; O 73: -2.72 2.51 0.47; O 154: 0.38 3.22 -1.89; O 79: 0.66 0.97 -3.63; O 109: 3.22 -0.43 -2.07; O 141: -0.05 -3.65 1.34; O 92: -0.08 3.55 1.60; O 146: -3.93 -0.29 -0.65", "about_this_form": ["The film doesn't go back once this defect is undone, so its changes include a lasting rearrangement."], "nuclei": [{"nucleus": "²H of atom 168", "is": "a hydroxyl's H", "neighbours_(and_how_many_O_each_metal_has)": "nearest O at 0.970 and 2.13 Å; its O has Zn at 2.12 Å (4 O), In at 2.25 Å (5 O), In at 2.40 Å (6 O)", "C_Q_MHz": {"r²SCAN": 0.284, "LAK": 0.284, "HSE06": 0.285}, "η": {"r²SCAN": 0.01, "LAK": 0.01, "HSE06": 0.01}}, {"nucleus": "¹⁷O of atom 97", "is": "a hydroxyl's O", "neighbours_(and_how_many_O_each_metal_has)": "Zn at 2.12 Å (4 O), In at 2.25 Å (5 O), In at 2.40 Å (6 O); H at 0.970 Å", "from_the_defect_Å": 0.97, "in_the_perfect_film": "Zn at 1.97 Å (4 O), In at 2.07 Å (6 O), In at 2.14 Å (5 O)", "moved_from_there_Å": 0.59, "in_the_perfect_film_in_r²SCAN": {"C_Q_MHz": -3.58, "η": 0.48}, "C_Q_MHz": {"r²SCAN": -6.12, "LAK": -6.19, "HSE06": -6.25}, "η": {"r²SCAN": 0.07, "LAK": 0.04, "HSE06": 0.09}}, {"nucleus": "⁶⁷Zn of atom 56", "is": "the most changed metal within 4 Å", "neighbours": "O at 1.87, 1.89, 2.09 and 2.12 Å; nearest metal In at 2.93 Å", "from_the_defect_Å": 2.89, "in_the_perfect_film": "O at 1.89, 1.96, 1.97 and 2.18 Å; nearest metal Ga at 2.84 Å", "moved_from_there_Å": 0.43, "in_the_perfect_film_in_r²SCAN": {"C_Q_MHz": 28.4, "η": 0.72}, "C_Q_MHz": {"r²SCAN": -31.4, "LAK": -31.7, "HSE06": -33.0}, "η": {"r²SCAN": 0.9, "LAK": 0.91, "HSE06": 0.85}}], "other_atoms_within_4_Å": {"columns": "the atom (and its neighbours), its distance from the defect in Å, C_Q in MHz in the perfect film in r²SCAN, the same here in r²SCAN, LAK and HSE06, and η here in r²SCAN", "rows": ["O 137 (InGaZn) 2.14 5.55 4.82 4.44 4.98 0.67", "In 12 (5 O) 2.76 357 183 179 193 0.76", "O 132 (InZn2) 2.85 5.13 5.24 4.75 5.51 0.37", "In 5 (5 O, was 6 O) 2.97 224 273 269 288 0.48", "Zn 53 (4 O) 3.02 29.7 30.3 30.8 31.0 0.26", "In 11 (6 O, was 5 O) 3.14 -371 -210 -209 -221 0.83", "Ga 43 (4 O) 3.38 19.2 17.5 17.5 18.3 0.43", "O 91 (In2Zn2, was In2Zn) 3.40 -3.18 1.45 1.42 1.52 0.49", "O 122 (In3, was In4) 3.54 2.58 4.49 4.17 4.69 0.45", "O 127 (InGa2) 3.56 5.24 5.47 5.04 5.68 0.36", "O 73 (In2Ga, was In2GaZn) 3.73 -2.52 5.21 4.84 5.47 0.45", "O 154 (In2Zn2) 3.75 -2.21 3.06 2.80 3.13 0.56", "O 79 (In3Zn) 3.81 -2.99 -2.71 -2.46 -2.91 0.65", "O 109 (In3) 3.85 5.79 6.21 5.60 6.55 0.20", "O 141 (Ga2Zn) 3.89 -5.70 -6.05 -5.60 -6.33 0.68", "O 92 (InGaZn) 3.90 5.27 5.94 5.40 6.16 0.26", "O 146 (In3) 3.99 5.01 4.19 3.84 4.43 0.47"]}, "run_times": ["r²SCAN ground state, with core levels and field gradients, in VASP, 2 runs (168 to 169 atoms): 670 to 925 s each on 16 vCPUs (AMD EPYC, Intel Xeon).", "LAK ground state, with core levels and field gradients, in VASP (169 atoms): 817 s on 16 vCPUs (AMD EPYC).", "HSE06 ground state, with core levels and field gradients, in VASP (169 atoms): 3,711 s on 16 vCPUs (AMD EPYC)."]}